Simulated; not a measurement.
{"formula": "Sc4SiCSb", "space_group": "Cmcm", "property": "plasma frequency and Fermi velocity", "method": {"name": "r²SCAN", "program": "The DFT code and BoltzTraP2 26.3.1", "known_error": "In our tests on 28 metals, its plasma frequencies missed the measured ones by 13% in the median and were mostly too high, most of all in the magnets Fe and FeSn, at 1.7 and 2.6 times the measured."}, "notes": ["BoltzTraP2 interpolated the bands from 910 irreducible k-points. The sums over the Fermi surface are at 300 K, without spin–orbit coupling. The plasma frequency is Drude's, unscreened. All electrons are taken to have one mean free path λ, which isn't calculated. Correlations that make electrons heavier are left out."], "structure": {"cell": {"a": 6.2, "b": 14.437, "c": 6.211}, "sites": [["Sc", "4c", 0, 0.0864, 0.25], ["Sc", "4c", 0, 0.4037, 0.25], ["Sc", "8d", 0.25, 0.25, 0], ["Si", "4c", 0, 0.8874, 0.25], ["C", "4c", 0, 0.2467, 0.25], ["Sb", "4c", 0, 0.6038, 0.25]], "relaxed_in": "r²SCAN", "starting_structure": "a calculated one from the Alexandria database"}, "values": {"plasma_frequency_eV": 2.23, "rms_fermi_velocity_1e5_m_per_s": 2.34, "resistivity_times_mean_free_path_1e-16_ohm_m2": 25.1, "lowest_plasma_frequency_eV": 2.08, "highest_plasma_frequency_eV": 2.35, "resistivity_times_mean_free_path_along_best_axis_1e-16_ohm_m2": 22.7, "resistivity_times_mean_free_path_along_worst_axis_1e-16_ohm_m2": 27.8}, "ground_state": {"method": "r²SCAN", "program": "dft", "energy_above_hull_meV_per_atom": 27, "magnetic_order": "none"}, "notes_on_the_results": {"notes": ["The plasma frequency is 2.35 eV along b, 2.24 along c and 2.08 along a, with a root mean square of 2.23. On their own k-mesh, these sums have 0.69 states per eV and atom at the Fermi level.", "The resistivity times λ is 22.7 × 10⁻¹⁶ Ω m² along b, 25.2 along c and 27.8 along a, with a harmonic mean of 25.1."]}, "run_times": {"this_property": ["r²SCAN single point with band energies, 7 runs (14 atoms, 160 k-points): from 8 s (bands at 62 k-points) to 47 s (bands at 910 k-points) on 16 vCPUs (AMD EPYC), summing to 2.8 min.", "BoltzTraP2, band interpolation and Boltzmann transport, 4 runs (14 atoms, 9 bands): from 3 s (62 irreducible k-points) to 6 s (910 irreducible k-points) on 4 vCPUs (AMD EPYC), summing to 16 s.", "Together these used 46 vCPU-minutes."]}}